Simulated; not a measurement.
{"formula": "NaCeSn2Cl8", "space_group": "P-1", "property": "band gap", "method": {"name": "HSE06, without phonons or spin–orbit coupling", "program": "dft", "known_error": "We have no test on such magnets, and in our tests on 44 magnetic insulators of 3d metals HSE06 missed the measured gap by 0.7 eV on average."}, "notes": ["The least direct gap is taken within one spin.", "Spin–orbit coupling, which is left out, splits a partly filled f shell, and may change this gap markedly.", "Coordinates of k are in the reciprocal axes of the conventional cell.", "The remaining notes are on the crystal's structure and ground state.", "r²SCAN+U can choose the wrong magnetic order, or give one to a crystal that really has none."], "caution": "The crystal's structure or ground state is in some doubt; see the notes after the results.", "values": {"band_gap_eV": 4.08, "gap_type": "between opposite spins", "valence_top_at": "zone-boundary point k = (0, 0.5, −0.5)", "conduction_bottom_at": "zone-boundary point k = (0, 0.5, 0)", "least_direct_gap_eV": 4.29, "least_direct_gap_at": "zone-boundary point k = (0, 0.5, 0)", "band_gap_with_spin_orbit_eV": null, "sizes_of_the_largest_moments_within_atomic_spheres_μB": {"Ce": 0.98}}, "structure": {"cell": {"a": 6.248, "b": 6.667, "c": 8.771, "alpha": 90.06, "beta": 88.71, "gamma": 89.62}, "sites": [["Na", "1a", 0, 0, 0], ["Ce", "1b", 0, 0, 0.5], ["Sn", "2i", 0.4875, 0.5026, 0.7619], ["Cl", "2i", 0.2071, 0.8132, 0.253], ["Cl", "2i", 0.2575, 0.8771, 0.738], ["Cl", "2i", 0.2517, 0.338, 0.4597], ["Cl", "2i", 0.2757, 0.333, 0.04]], "relaxed_in": "r²SCAN+U (U = 1 eV on Ce)", "starting_structure": "a calculated one from the Alexandria database"}, "ground_state": {"method": "r²SCAN+U", "program": "dft", "energy_above_hull_meV_per_atom": 51, "band_gap_eV": 2.13, "band_gap_with_spin_orbit_eV": 2.06, "magnetic_order": "ferromagnetic", "kind_of_order_is_decided_in_this_method": false}, "notes_on_the_results": {"notes": ["The valence top is in the minority spin, and the conduction bottom in the other.", "HSE06 with spin–orbit coupling isn't set up here for magnets. The change that the coupling makes in r²SCAN+U would leave a gap of 4.01 eV, but what it does to this partly filled shell there needn't hold in HSE06.", "The remaining notes are on the crystal's structure and ground state.", "The magnetic order is undecided, since the lowest states are too close to rank with confidence."]}, "run_times": {"this_property": ["HSE06 single point with band energies (12 atoms, 24 k-points, bands at 5 k-points, spin-polarised): 6.6 min on 16 vCPUs (Intel Xeon)."]}}